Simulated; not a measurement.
{"material": "amorphous Al₀.₈Y₀.₂O₁.₅ on GaAs", "family": "amorphous insulators on silicon, germanium and other cubic channels", "design": {"channel": "GaAs", "host": "Al", "guest": "Y", "share": 0.2, "nitrogen": 0}, "what": "one cell of amorphous Al₀.₈Y₀.₂O₁.₅", "formula": "Al37Y9O69", "method": "Quenched from the melt with the learned potential PET-MAD, which also gave the vibrations, and relaxed with its cell in r²SCAN (our DFT code). The gap with vibrations is from one snapshot, so its difference from the gap at rest is noisy. A gap is at Γ. It passes over one filled level for every 20 anions, and up to as many empty ones that are spread over fewer than ten atoms. Our DFT code is version 0.2.0, and VASP is version 6.6.1, in our patched build r10. PET-MAD gives forces in two ways, as the gradient of its energy and by a quicker direct prediction, which needn't agree with it. This cell was quenched with the gradient, and the glasses in the method's own check against measurements with the direct forces. The optical permittivity is from r²SCAN in VASP.", "check_against_measurements": {"summary": "This method failed its check, against internal photoemission from one group on 12 channels and photoemission from seven groups on silicon. Between channels, a change in the insulator's conduction edge over the channel's valence edge was 0.68 eV off (root mean square), where 0.5 was allowed and predicting no change gives 0.70. A change of insulator was 0.69 eV off for electrons, against 0.64, and 0.87 for holes, against 0.92. Without silica, both were about twice as far off as predicting no change. Against internal photoemission, the conduction edges of insulators other than silica lay 0.5 eV too low on silicon, on average, and 0.5 eV too high on germanium. Barriers for holes were 0.7 eV too high on average, and Al₂O₃'s and HfO₂'s on silicon 0.9 to 2.3 eV too high. Nine of the alloy channels weren't compared, SiGe among them. The channel's gap, which the barrier for electrons subtracts, is unchecked, as are the density, the permittivity and the bonds.", "properties": {}}, "caveats": ["By our own rule, a cell is partly crystallised if its cations' strongest Bragg peak is over half a perfect crystal's. Glassy ones have 0.15 to 0.4 of it, and some lie between.", "The hybrid's gaps of these glasses can miss those of real films by about 2 eV either way. Silica's is 9.9 eV against a measured 8.9 (Afanas'ev and Stesmans, 2000)."], "quench_ps": 13.8, "partly_crystallised": false, "density_g_cm3": 3.577, "optical_permittivity_zz": 2.986, "gap_ev": {"r2scan": 4.575, "hse06": 5.622, "dielectric_dependent_pbe0": 7.194, "dielectric_dependent_pbe0_with_vibrations": 6.899}, "cations": {"Al": {"anions_around": 4.568, "median_bond_angstrom": 1.811}, "Y": {"anions_around": 6.778, "median_bond_angstrom": 2.297}}, "largest_force_left_ev_angstrom": 0.022, "structure_from_learned_potential": {"lattice_angstrom": [[11.089, 0.0, 0.0], [0.0, 11.089, 0.0], [0.0, 0.0, 11.089]], "sites_fractional": [["Y", 0.8645, 0.3656, 0.5115], ["Al", 0.6973, 0.0843, 0.0905], ["Al", 0.8998, 0.1949, 0.9846], ["Al", 0.7269, 0.1187, 0.3767], ["Al", 0.378, 0.2358, 0.616], ["O", 0.4571, 0.0884, 0.5906], ["O", 0.7457, 0.224, 0.0311], ["O", 0.6158, 0.0923, 0.7875], ["Al", 0.7089, 0.563, 0.6292], ["Y", 0.4229, 0.2243, 0.0944], ["O", 0.6307, 0.8671, 0.5462], ["O", 0.1059, 0.4078, 0.1526], ["Al", 0.4333, 0.4618, 0.9556], ["O", 0.9433, 0.878, 0.5041], ["O", 0.8047, 0.6507, 0.7168], ["O", 0.3314, 0.6074, 0.2355], ["O", 0.1634, 0.9596, 0.8532], ["O", 0.5159, 0.2785, 0.2604], ["O", 0.9567, 0.3949, 0.3407], ["Al", 0.0352, 0.948, 0.9537], ["O", 0.1567, 0.9969, 0.4422], ["Al", 0.6112, 0.7934, 0.6997], ["Al", 0.0827, 0.911, 0.7131], ["Al", 0.3845, 0.9023, 0.2737], ["O", 0.7168, 0.9709, 0.974], ["O", 0.9921, 0.1358, 0.3577], ["Y", 0.8189, 0.4052, 0.1142], ["O", 0.7268, 0.5231, 0.4741], ["O", 0.2035, 0.5614, 0.6549], ["Al", 0.1906, 0.094, 0.3188], ["O", 0.2423, 0.8408, 0.2681], ["Al", 0.2444, 0.1016, 0.869], ["Al", 0.949, 0.0687, 0.206], ["O", 0.3182, 0.4564, 0.8427], ["O", 0.8109, 0.0505, 0.4934], ["O", 0.0253, 0.0461, 0.642], ["O", 0.507, 0.5962, 0.0382], ["Al", 0.9912, 0.0326, 0.4831], ["O", 0.5749, 0.6467, 0.6351], ["Al", 0.2801, 0.603, 0.3881], ["O", 0.0012, 0.6603, 0.4163], ["Al", 0.008, 0.5456, 0.3034], ["O", 0.7791, 0.0719, 0.2302], ["Al", 0.3286, 0.8512, 0.7719], ["Al", 0.7836, 0.896, 0.5362], ["O", 0.473, 0.8827, 0.6975], ["O", 0.2336, 0.8943, 0.6481], ["O", 0.1925, 0.2547, 0.3286], ["O", 0.2615, 0.1751, 0.006], ["Al", 0.0506, 0.2965, 0.2593], ["Al", 0.211, 0.5765, 0.8257], ["O", 0.5879, 0.5832, 0.2861], ["O", 0.5129, 0.3214, 0.9601], ["O", 0.5411, 0.0617, 0.1019], ["O", 0.7484, 0.5169, 0.9659], ["O", 0.3136, 0.7021, 0.8092], ["Al", 0.7334, 0.6226, 0.3434], ["Y", 0.6198, 0.3069, 0.8015], ["O", 0.7649, 0.8825, 0.7149], ["O", 0.3808, 0.4985, 0.4601], ["O", 0.3482, 0.1626, 0.7616], ["O", 0.9518, 0.2304, 0.1513], ["O", 0.5433, 0.5058, 0.8298], ["O", 0.119, 0.0413, 0.1879], ["O", 0.234, 0.3284, 0.5904], ["Y", 0.1557, 0.3443, 0.9651], ["O", 0.4952, 0.3449, 0.6467], ["O", 0.9917, 0.5113, 0.5952], ["Al", 0.623, 0.6054, 0.9225], ["Al", 0.9923, 0.1679, 0.7368], ["Al", 0.4679, 0.0462, 0.7482], ["O", 0.0349, 0.7554, 0.6829], ["O", 0.6133, 0.7547, 0.8658], ["O", 0.1683, 0.4902, 0.3763], ["O", 0.0908, 0.4581, 0.8117], ["O", 0.7726, 0.768, 0.3937], ["O", 0.3525, 0.0665, 0.2786], ["Al", 0.9267, 0.7911, 0.3727], ["Al", 0.1098, 0.415, 0.656], ["Al", 0.262, 0.3637, 0.4331], ["Al", 0.7579, 0.0127, 0.8232], ["O", 0.845, 0.5685, 0.2418], ["O", 0.5766, 0.0559, 0.3897], ["O", 0.0864, 0.8322, 0.0476], ["Y", 0.8964, 0.4921, 0.8185], ["O", 0.3994, 0.8859, 0.4343], ["O", 0.3885, 0.9688, 0.8788], ["O", 0.479, 0.8119, 0.1792], ["O", 0.1764, 0.5892, 0.9869], ["O", 0.9443, 0.0461, 0.0351], ["O", 0.9662, 0.8892, 0.2571], ["O", 0.9486, 0.9073, 0.8297], ["Al", 0.4797, 0.6474, 0.1869], ["Al", 0.0828, 0.6458, 0.5664], ["Al", 0.1129, 0.8812, 0.1965], ["Al", 0.052, 0.6786, 0.03], ["O", 0.3928, 0.2595, 0.4504], ["O", 0.9353, 0.3505, 0.9568], ["O", 0.9491, 0.6714, 0.9092], ["O", 0.9909, 0.2944, 0.6475], ["O", 0.1028, 0.1857, 0.8459], ["O", 0.7143, 0.2729, 0.4139], ["O", 0.0785, 0.6319, 0.1829], ["Al", 0.5142, 0.9629, 0.5127], ["Al", 0.2472, 0.8719, 0.4884], ["O", 0.7507, 0.4184, 0.6899], ["O", 0.3278, 0.4218, 0.077], ["Al", 0.8983, 0.7635, 0.7785], ["Y", 0.5569, 0.4048, 0.4063], ["Al", 0.2175, 0.5289, 0.14], ["Al", 0.463, 0.1591, 0.3498], ["Y", 0.4115, 0.5314, 0.6733], ["Y", 0.5335, 0.8922, 0.9974], ["O", 0.8579, 0.1434, 0.824], ["O", 0.2179, 0.7157, 0.4813]]}, "structure_after_r2scan": {"lattice_angstrom": [[11.145, 0.19, 0.005], [0.19, 10.87, 0.083], [0.005, 0.083, 11.127]], "sites_fractional": [["Y", 0.8636, 0.3518, 0.5137], ["Al", 0.7007, 0.0774, 0.1051], ["Al", 0.8977, 0.1916, 0.9909], ["Al", 0.7282, 0.1265, 0.385], ["Al", 0.3761, 0.2356, 0.6132], ["O", 0.4631, 0.088, 0.5908], ["O", 0.7439, 0.2176, 0.0391], ["O", 0.61, 0.0996, 0.7952], ["Al", 0.7142, 0.5715, 0.615], ["Y", 0.4274, 0.2241, 0.0933], ["O", 0.6554, 0.8728, 0.5572], ["O", 0.1012, 0.409, 0.1537], ["Al", 0.4266, 0.4599, 0.9494], ["O", 0.9142, 0.9009, 0.4918], ["O", 0.7917, 0.6739, 0.7086], ["O", 0.3287, 0.6032, 0.2281], ["O", 0.1918, 0.9378, 0.8478], ["O", 0.5115, 0.2797, 0.2593], ["O", 0.9659, 0.3973, 0.3573], ["Al", 0.052, 0.9692, 0.951], ["O", 0.1635, 0.9988, 0.4426], ["Al", 0.6228, 0.7847, 0.7013], ["Al", 0.0957, 0.9023, 0.7151], ["Al", 0.3934, 0.8963, 0.2778], ["O", 0.7189, 0.9668, 0.9859], ["O", 0.9823, 0.1395, 0.3645], ["Y", 0.8078, 0.4022, 0.109], ["O", 0.7298, 0.5266, 0.4641], ["O", 0.1937, 0.5616, 0.6543], ["Al", 0.202, 0.0904, 0.3146], ["O", 0.2491, 0.8425, 0.2761], ["Al", 0.2595, 0.0854, 0.873], ["Al", 0.9499, 0.0655, 0.2122], ["O", 0.3158, 0.448, 0.8369], ["O", 0.797, 0.1005, 0.5299], ["O", 0.0308, 0.0404, 0.6421], ["O", 0.4995, 0.5933, 0.0308], ["Al", 0.0073, 0.034, 0.4834], ["O", 0.573, 0.6464, 0.6282], ["Al", 0.2752, 0.6064, 0.3797], ["O", 0.9853, 0.6676, 0.4137], ["Al", 0.0052, 0.5488, 0.3011], ["O", 0.7822, 0.0684, 0.2435], ["Al", 0.3326, 0.8482, 0.7738], ["Al", 0.7886, 0.9479, 0.5791], ["O", 0.48, 0.8807, 0.6934], ["O", 0.2419, 0.8848, 0.6423], ["O", 0.1902, 0.2517, 0.3285], ["O", 0.269, 0.1681, 0.0039], ["Al", 0.0452, 0.2958, 0.2646], ["Al", 0.2082, 0.5718, 0.823], ["O", 0.5895, 0.5659, 0.2699], ["O", 0.5154, 0.3205, 0.9584], ["O", 0.5454, 0.0556, 0.1141], ["O", 0.7421, 0.5118, 0.9541], ["O", 0.3175, 0.6932, 0.8031], ["Al", 0.733, 0.6141, 0.3236], ["Y", 0.6186, 0.3148, 0.795], ["O", 0.7769, 0.9052, 0.7369], ["O", 0.3764, 0.503, 0.457], ["O", 0.3404, 0.1574, 0.7562], ["O", 0.9493, 0.2323, 0.1558], ["O", 0.5347, 0.5073, 0.8241], ["O", 0.1215, 0.0417, 0.1919], ["O", 0.229, 0.3269, 0.5861], ["Y", 0.1494, 0.3353, 0.9716], ["O", 0.4907, 0.3446, 0.6437], ["O", 0.9843, 0.5108, 0.5979], ["Al", 0.6147, 0.6021, 0.9163], ["Al", 0.9886, 0.1552, 0.7464], ["Al", 0.4711, 0.045, 0.747], ["O", 0.0266, 0.7612, 0.67], ["O", 0.6132, 0.7557, 0.8652], ["O", 0.1665, 0.4948, 0.37], ["O", 0.0902, 0.4513, 0.8148], ["O", 0.7553, 0.7667, 0.3384], ["O", 0.3599, 0.0628, 0.2802], ["Al", 0.9002, 0.8015, 0.3677], ["Al", 0.1064, 0.4132, 0.6579], ["Al", 0.2573, 0.3635, 0.4299], ["Al", 0.7478, 0.0264, 0.8418], ["O", 0.8489, 0.5533, 0.2293], ["O", 0.583, 0.0562, 0.3963], ["O", 0.0958, 0.8411, 0.0459], ["Y", 0.8945, 0.493, 0.8147], ["O", 0.4102, 0.877, 0.4382], ["O", 0.4021, 0.9673, 0.8806], ["O", 0.4801, 0.8029, 0.1805], ["O", 0.1728, 0.5914, 0.9827], ["O", 0.9411, 0.041, 0.0434], ["O", 0.9717, 0.8935, 0.2607], ["O", 0.9755, 0.9081, 0.8314], ["Al", 0.4759, 0.6376, 0.1803], ["Al", 0.0727, 0.6458, 0.5594], ["Al", 0.1165, 0.8746, 0.1992], ["Al", 0.0505, 0.6889, 0.0254], ["O", 0.3904, 0.2591, 0.4486], ["O", 0.9331, 0.3471, 0.9555], ["O", 0.9458, 0.6748, 0.9059], ["O", 0.9937, 0.29, 0.6642], ["O", 0.0878, 0.1404, 0.8727], ["O", 0.7156, 0.2866, 0.395], ["O", 0.0782, 0.642, 0.1811], ["Al", 0.5224, 0.955, 0.5193], ["Al", 0.2544, 0.8663, 0.4848], ["O", 0.7515, 0.4252, 0.6844], ["O", 0.3219, 0.4178, 0.0717], ["Al", 0.9, 0.7758, 0.7789], ["Y", 0.5545, 0.408, 0.4034], ["Al", 0.2122, 0.529, 0.1365], ["Al", 0.466, 0.1578, 0.3505], ["Y", 0.4062, 0.5377, 0.6675], ["Y", 0.5405, 0.8879, 0.0059], ["O", 0.8517, 0.1466, 0.8306], ["O", 0.2074, 0.7149, 0.4753]]}, "run_times": ["r²SCAN and HSE06 on the channel's crystal in our DFT code (8 atoms): 46 s on 16 vCPUs (Intel Xeon).", "melt and quench of the insulator on the channel with PET-MAD, 10 runs (250 atoms): 612 to 1,715 s each on 16 vCPUs (AMD EPYC, Intel Xeon).", "r²SCAN relaxation of the stack in our DFT code, 10 runs (250 atoms): 239 to 473 s each on 16 vCPUs (AMD EPYC, Intel Xeon).", "melt, quench and vibrations of the glass with PET-MAD, on its energy's gradient, 6 runs (115 atoms): 5,129 to 5,191 s each on 4 vCPUs (AMD EPYC).", "r²SCAN relaxation of the glass in our DFT code, 6 runs (115 atoms): 86 to 581 s each on 16 vCPUs (AMD EPYC, Intel Xeon).", "levels of the glass in our DFT code, once with HSE06 and twice with dielectric-dependent PBE0, 6 runs (115 atoms): 126 to 533 s each on 16 vCPUs (AMD EPYC, Intel Xeon)."]}